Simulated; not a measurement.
{"formula": "Rb2Cd2PdCl8", "space_group": "C2/m", "property": "refractive index and optical absorption", "method": {"name": "r²SCAN+rVV10 by independent particles, moved to HSE06's gap, without excitons, local fields, phonons or spin–orbit coupling", "program": "dft", "known_error": "In our tests on 54 crystals with direct gaps over 1.2 eV, it missed the refractive index measured below the gap by 3% on average, while Abbe numbers were about a quarter too high, and absorption near the edge was often only half the measured."}, "notes": ["If this gap lies between the filled and the empty d levels of Pd, excitations within that shell can absorb light far below it.", "The onsets share the error of HSE06's gap. We have no test on such crystals, and in our tests on nine compounds of Pd, Pt or Ir without moments, none an oxide, fluoride or chloride, HSE06 missed the measured gap by 0.3 eV on average, either way.", "Coordinates of k are in the reciprocal axes of the conventional cell.", "The remaining notes are on the crystal's structure and ground state.", "In our tests on compounds of Rh, Ir, Pd, Pt or Au with oxygen or a halogen, the gap in r²SCAN+rVV10 was typically 30 to 50% narrower than HSE06's, which may itself be too wide."], "caution": "Some of these results are doubtful; see the notes after them.", "structure": {"cell": {"a": 11.702, "b": 6.562, "c": 9.146, "beta": 107.83}, "sites": [["Rb", "4i", 0.3869, 0, 0.174], ["Cd", "4i", 0.1299, 0, 0.4106], ["Pd", "2a", 0, 0, 0], ["Cl", "4i", 0.0948, 0, 0.6854], ["Cl", "4i", 0.3493, 0, 0.5082], ["Cl", "8j", 0.1247, 0.2405, 0.1522]], "relaxed_in": "r²SCAN+rVV10", "starting_structure": "a calculated one from the Open Quantum Materials Database"}, "values": {"refractive_index_at_long_wavelengths": 1.84, "electronic_permittivity": 3.37, "refractive_index_at_589_nm": 1.88, "refractive_index_at_589_nm_by_polarisation": {"at 35° from c": 1.8, "along b": 1.87, "at 53° from a": 1.96}, "birefringence_at_long_wavelengths": 0.135, "birefringence_at_589_nm": 0.159, "abbe_number": 27, "onset_of_direct_absorption_at_1_per_μm_eV": 3.45, "onset_above_band_gap_eV": 0.06, "onset_of_direct_absorption_at_10_per_μm_eV": 4.62, "direct_absorption_at_589_nm_per_μm": 0, "efficiency_of_an_ideal_solar_cell_0.5_μm_thick_by_direct_absorption_percent": 0.8}, "ground_state": {"method": "r²SCAN+rVV10", "program": "dft", "energy_above_hull_meV_per_atom": 35, "magnetic_order": "none"}, "notes_on_the_results": {"notes": ["Every transition is moved up by 1.31 eV, which makes the least direct gap 3.40 eV, as in HSE06. That is also its band gap, to within 0.02 eV.", "The transition across r²SCAN+rVV10's least direct gap, at the zone-boundary point k = (0.5, 0.5, 0), is forbidden or nearly so: its Kane energy 2|p|²/m is under 0.01 eV. The first transition at that point whose mean Kane energy is 1 eV or more lies 2.69 eV higher.", "Some polarisation reaches 1 per μm at 3.41 eV, and at 4.51 eV all of them do, a spread of 1.10 eV. The first polarisation lies at 49° from c and the last along b, 90° apart. In between, the strongest absorption falls back to 0.79 per μm, at 3.72 eV.", "Up to 10 eV, the mean ε₂, smoothed by 0.1 eV, has peaks of 2.5 at 4.8 eV, 2.6 at 6.5 eV, 2.8 at 8.0 eV and 3.7 at 8.9 eV.", "Spin–orbit coupling, which is left out, narrows the band gap by 0.06 eV, and may move the onsets by as much."]}, "run_times": {"this_property": ["HSE06 single point with band energies (13 atoms, 30 k-points, bands at 6 k-points): 34 s on 16 vCPUs (Intel Xeon).", "r²SCAN+rVV10 single point with independent-particle optics (13 atoms, 72 k-points, 36-point k-mesh for the optics, 132 bands, k·p interpolation between the k-points): 1.9 min on 4 vCPUs (Intel Xeon).", "r²SCAN+rVV10 single point with independent-particle optics (13 atoms, 72 k-points, 1 k-point for the optics, 29 empty bands): 51 s on 4 vCPUs (Intel Xeon).", "Together these used 20 vCPU-minutes."]}}